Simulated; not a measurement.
{"reaction": "ZnF2 + H2O → ZnF(OH) + HF", "what": "Exchange of F in zinc difluoride with H2O, in the gas", "ligands": {"OH": "hydroxo"}, "about": "Each species is calculated as one uncharged molecule in vacuum, in its lowest form found, whatever its form in a real solid, liquid or vapour. Molecules are chosen to fill series, and some have never been made.", "series": ["Exchange of F in MF2 with H2O, in the gas", "Exchange of X in ZnX2 with H2O, in the gas", "Exchange of F in ZnF2 with a co-reactant, in the gas"], "method": {"program": "The DFT code, in Gaussian basis sets, with all electrons and scalar relativity (X2C).", "structures": "Shapes, conformers and spins were searched with the learned potential OrbMol-v2. The lowest few of each spin were then relaxed in PBE0-D3(BJ), which also gave the harmonic vibrations. That used x2c-TZVPPall on C and H, and the energies' basis on other atoms.", "energies": "Single points on those structures, each with a search for lower electronic states, in x2c-TZVPPall (quadruple zeta from K on) with added diffuse functions, and with no counterpoise correction. Open shells are unrestricted, and so is a singlet where that lowers it. Each species has the spin that is lowest in ωB97M-V, which is the main method. ωB97M(2) is a double hybrid.", "CCSD(T)": "On restricted Hartree–Fock orbitals, in x2c-TZVPPall, plus MP2's change on going to x2c-QZVPPall with added diffuse functions. Hf to Hg instead have cc-pwCVTZ-PP and cc-pwCVQZ-PP, with core potentials. The valence is correlated, with any shells just under it, and the rest is frozen. It isn't extrapolated to a complete basis.", "thermal_terms": "An ideal gas at 1 bar, of rigid rotors with PBE0-D3(BJ)'s unscaled harmonic vibrations. The entropy of modes under about 100 cm⁻¹ is damped by Grimme's formula. Only one conformer counts, so entropies and free energies of floppy molecules are rough. All the methods share these terms, and the spin–orbit shift.", "charges_and_bond_orders": "Intrinsic charges and spin populations come from the DFT code's own form of intrinsic atomic orbitals, and bond orders are Wiberg–Mayer indices in similar orbitals.", "spin_orbit_coupling": "Only degenerate radicals' first-order lowering is counted, from their PBE0 orbitals, or for a free atom from the DFT code's built-in PBE atom."}, "check_against_measurements": "This reaction counts as unchecked, as the check had too few cases like it. On 30 measured exchange enthalpies (nearly all the mean, per ligand, of replacing all of a centre's halides, methyls or hydrides with HF or water), ωB97M-V is off by a mean of 5 kJ/mol (11%), and passes the marks that were set beforehand.", "check_of_the_search": "Of 139 random reactions that were searched again, with 2.5 times the effort and other random starts, 0 of 263 species and 2 of 32 saddles came out over 4 kJ/mol lower. The largest fall in a barrier was 41 kJ/mol (13%). The reaction enthalpies moved by a mean of 0.1 kJ/mol (0.04%). That leaves out 1 whose repeat hadn't ended.", "products_less_reactants": {"enthalpy_at_298_K_kJ_per_mol": {"ωB97M-V": 25.1, "PBE0-D3(BJ)": 23.3, "r²SCAN-D4": 24.4, "ωB97M(2)": 22.5, "CCSD(T)": 19.6}, "agreement": "The 5 values agree on its sign. They span 5 kJ/mol, or 22% of ωB97M-V's.", "its_parts_kJ_per_mol": {"ωB97M-V electronic energy": 28.5, "spin–orbit shift": 0.0, "PBE0-D3(BJ) zero-point energy": -3.5, "heating to 298 K": 0.2}, "PBE0-D3(BJ)_entropy_at_298_K_J_per_mol_K": 9, "ωB97M-V_Gibbs_energy_at_1_bar_kJ_per_mol": {"298 K": 22, "500 K": 20, "700 K": 18}, "D3(BJ)_dispersion's_part_of_PBE0's_value_kJ_per_mol": -0.7}, "barrier": {"path": "One step, in the reactant's spin, in which one molecule of the co-reactant binds to the centre, and passes a hydrogen to the leaving ligand's donor atom. No other mechanism was searched, and one may be faster. Any complex of the two reactants isn't calculated here. Where a Lewis acid meets a base such as NH3 or H2O, the barrier from their complex can be higher by 100 kJ/mol or more.", "search": "It's the lowest found in 16 tries with the learned potential OrbMol-v2, refined in PBE0-D3(BJ). It was followed downhill to both sides in PBE0-D3(BJ) too.", "check_against_measurements": "This kind of step is unchecked, as the check had no such case. A check on 9 measured activation energies (of β-hydride elimination from alkyls of B, Al and Ga, and of the decay of SiH4, Si2H6 and GeH4) missed its marks, as only 5 gave a saddle in PBE0. With ωB97M-V added for such saddles, 9 of the same cases give one, and ωB97M-V is off by a mean of 10 kJ/mol (6.3%), and most on Si2H6, whose saddle lies under its products. Its changes between like molecules are 83% off, and too few are clear for a verdict.", "notes": ["The saddle lies below the separate reactants, which first bind to each other.", "In enthalpy the saddle lies below the separate products, so parting those takes more than this barrier."], "from_the_separate_reactants_to_the_saddle_without_tunnelling": {"enthalpy_at_298_K_kJ_per_mol": {"ωB97M-V": -13.5, "PBE0-D3(BJ)": -18.2, "r²SCAN-D4": -23.2, "ωB97M(2)": -12.0, "CCSD(T)": -21.4}, "agreement": "The 5 values agree on its sign. They span 11 kJ/mol, or 83% of ωB97M-V's.", "its_parts_kJ_per_mol": {"ωB97M-V electronic energy": -6.4, "spin–orbit shift": 0.0, "PBE0-D3(BJ) zero-point energy": -0.8, "heating to 298 K": -6.4}, "PBE0-D3(BJ)_entropy_at_298_K_J_per_mol_K": -124, "ωB97M-V_Gibbs_energy_at_1_bar_kJ_per_mol": {"298 K": 23, "500 K": 49, "700 K": 74}, "D3(BJ)_dispersion's_part_of_PBE0's_value_kJ_per_mol": -3.5}, "saddle_in_PBE0-D3(BJ)": {"imaginary_wavenumber_cm⁻¹": 464, "breaking": [{"bond": "O–H", "length_Å": 1.248, "order": 0.41}, {"bond": "Zn–F", "length_Å": 2.065, "order": 0.12}], "forming": [{"bond": "F–H", "length_Å": 1.119, "order": 0.41}, {"bond": "Zn–O", "length_Å": 1.88, "order": 0.32}], "moving_hydrogen's_intrinsic_charge_e": 0.42, "centre's_intrinsic_charge_e": 1.55, "atoms_Å": "Zn 0.000 0.000 0.000; F -1.215 1.149 0.469; F 1.736 0.233 -1.095; O 0.920 -1.634 -0.131; H 1.608 -0.841 -0.805; H 0.530 -2.374 -0.597"}}, "rates": {"method": "Transition-state theory for this one path, with no tunnelling or recrossing, for a free precursor molecule in 100 Pa of the co-reactant. It's capped where the step or its reverse would outrun the collisions of hard spheres 5 Å across. Where the two bind by over about 90 kJ/mol, most of the precursor can be held as their complex, and reacts more slowly than this. It's the forward rate alone, in the high-pressure limit, so a small molecule at a reactor's pressure can be far slower, and a surface far faster. The rates aren't checked against measurements, and an error of 10 kJ/mol changes one 8-fold at 300 °C. The methods share their entropies, whose error can be tenfold too, and isn't in the spread.", "200 °C": {"log10_of_the_rate_per_s": {"ωB97M-V": 4.7, "PBE0-D3(BJ)": 4.9, "r²SCAN-D4": 4.8, "ωB97M(2)": 4.8, "CCSD(T)": 5.3}, "spread_across_methods_in_powers_of_ten": 0.6, "in_ωB97M-V": {"set_by": "the products' parting", "ΔH_kJ_per_mol": 26, "log10_of_the_prefactor_of_exp(−ΔH/RT)_per_s": 7.5}}, "300 °C": {"log10_of_the_rate_per_s": {"ωB97M-V": 4.8, "PBE0-D3(BJ)": 5.2, "r²SCAN-D4": 5.2, "ωB97M(2)": 4.6, "CCSD(T)": 5.5}, "spread_across_methods_in_powers_of_ten": 0.9, "in_ωB97M-V": {"set_by": "the saddle", "ΔH_kJ_per_mol": -14, "log10_of_the_prefactor_of_exp(−ΔH/RT)_per_s": 3.4}}, "400 °C": {"log10_of_the_rate_per_s": {"ωB97M-V": 4.6, "PBE0-D3(BJ)": 5.0, "r²SCAN-D4": 5.4, "ωB97M(2)": 4.5, "CCSD(T)": 5.2}, "spread_across_methods_in_powers_of_ten": 0.9, "in_ωB97M-V": {"set_by": "the saddle", "ΔH_kJ_per_mol": -14, "log10_of_the_prefactor_of_exp(−ΔH/RT)_per_s": 3.5}}}, "species": [{"species": "ZnF2", "name": "zinc difluoride", "formula": "F2Zn", "spin": "singlet", "starts_relaxed": {"by the learned potential": 8, "by DFT, until clearly higher": 3}, "in_PBE0-D3(BJ)": {"bonds_to_the_centre": [{"ligand": "F", "count": 2, "distances_Å": {"Zn–F": 1.718}, "bond_order": 0.41, "relaxed_force_constant_N_per_m": 433, "ligand's_intrinsic_charge_e": -0.77}], "angles_degrees": {"F–Zn–F": [180]}, "centre's_charge_e": {"intrinsic": 1.54, "Bader": 1.38}, "dipole_moment_D": 0.0, "highest_filled_level_eV": -10.58, "orbital_gap_eV": 8.65, "zero_point_energy_kJ_per_mol": 10.4, "entropy_at_298_K_J_per_mol_K": 252, "strongest_harmonic_infrared_bands_[cm⁻¹,km/mol]": [[170, 78], [787, 114]], "atoms_Å": "Zn 0.000 0.000 0.000; F -1.458 0.330 0.846; F 1.458 -0.330 -0.846"}}, {"species": "H2O", "name": "water", "formula": "H2O", "smiles": "O", "spin": "singlet"}, {"species": "ZnF(OH)", "name": "fluoro(hydroxo)zinc", "formula": "HFOZn", "spin": "singlet", "starts_relaxed": {"by the learned potential": 24, "by DFT, until clearly higher": 3}, "in_PBE0-D3(BJ)": {"bonds_to_the_centre": [{"ligand": "F", "count": 1, "distances_Å": {"Zn–F": 1.725}, "bond_order": 0.38, "relaxed_force_constant_N_per_m": 419, "ligand's_intrinsic_charge_e": -0.78}, {"ligand": "OH", "count": 1, "distances_Å": {"Zn–O": 1.748}, "bond_order": 0.54, "relaxed_force_constant_N_per_m": 386, "ligand's_intrinsic_charge_e": -0.7}], "angles_degrees": {"F–Zn–O": [176]}, "centre's_charge_e": {"intrinsic": 1.48, "Bader": 1.29}, "dipole_moment_D": 1.91, "highest_filled_level_eV": -8.88, "orbital_gap_eV": 7.34, "zero_point_energy_kJ_per_mol": 38.8, "entropy_at_298_K_J_per_mol_K": 276, "strongest_harmonic_infrared_bands_[cm⁻¹,km/mol]": [[172, 39], [620, 1], [778, 149], [824, 38], [3917, 65]], "atoms_Å": "Zn 0.000 0.000 0.000; F -0.581 -0.380 -1.579; O 0.677 0.305 1.583; H 0.205 0.961 2.097"}}, {"species": "HF", "name": "hydrogen fluoride", "formula": "HF", "smiles": "F", "spin": "singlet"}], "run_times": ["search over shapes, conformers and spins, with the learned potential OrbMol-v2, 4 runs (2 to 4 atoms): 10 to 16 s each on 4 vCPUs (AMD EPYC).", "PBE0-D3(BJ) relaxations and vibrations, in the DFT code, 4 runs (2 to 4 atoms): 4 to 72 s each on 4 vCPUs (AMD EPYC).", "single points in four functionals, with PBE0's charges and bond orders, in the DFT code, 5 runs (2 to 6 atoms): 9 to 52 s each on 4 vCPUs (AMD EPYC).", "CCSD(T) in a triple-zeta basis, and MP2 in a quadruple-zeta one, in the DFT code, 4 runs (2 to 4 atoms): 3 to 15 s each on 4 vCPUs (AMD EPYC).", "search for the saddle point, with the learned potential OrbMol-v2 (6 atoms): 54 s on 4 vCPUs (Intel Xeon).", "PBE0-D3(BJ) saddle search and vibrations, in the DFT code (6 atoms): 159 s on 4 vCPUs (AMD EPYC).", "CCSD(T) in a triple-zeta basis, and MP2 in a quadruple-zeta one, in the DFT code (6 atoms): 26 s on 8 vCPUs (AMD EPYC)."]}